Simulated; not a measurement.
{"molecule": "Hf(OtBu)4", "what": "The cross section and rate for the ionisation of tetrakis(tert-butoxo)hafnium by electrons, with its polarisability, in the gas", "formula": "C16H36HfO4", "ligands": {"OtBu": "tert-butoxo"}, "about": "Each species is calculated as one molecule in vacuum, in its lowest form found. Molecules are chosen to fill series, and some have never been made.", "series": ["The ions of M(OtBu)4, in the gas", "The ions of HfX4, in the gas", "The ions of HfCl₄₋ₙ(OtBu)ₙ, in the gas", "The ions of Hf(OtBu)ₙ, in the gas"], "method": {"structure": "The lowest form found of the neutral, a singlet, from starts that the learned potential OrbMol-v2 proposed. It was relaxed in ωB97X-D3(BJ), in PySCF.", "cross_section": "The binary-encounter-Bethe (BEB) model of Kim and Rudd (Phys. Rev. A 50, 3954), a formula with no fitted constant, on the binding and kinetic energies of Hartree–Fock orbitals from PySCF 2.15.1. Those are in def2-TZVP. The level with the largest share (93%) of the orbital that ωB97X-D3(BJ)'s ion lacks is moved to ωB97M-V's vertical ionisation energy, as is any that lies above that, and the others keep Hartree–Fock's energies, which are often too deep. The rates depend strongly on those levels, so they're rougher than the peak. It's the total over all the ions that a collision gives, but leaves out excitation followed by autoionisation. Orbitals of like energies are listed together. Atoms beyond Ne have that basis uncontracted, and SBKJC core potentials, after Huo and Kim (Chem. Phys. Lett. 319, 576). Ionisation from those cores is left out.", "dipole_and_polarisability": "ωB97M-V without its VV10 term, in PySCF, with all electrons in x2c-TZVPPall and diffuse functions. The polarisability is the electronic part alone, from the dipole in small static fields."}, "checks_against_measurements": ["On 1 measured peak cross section of a transition metal's compound, BEB on Hartree–Fock's levels is off by 0.30 Å² (2.0%), but that is too few to judge. BEB on G₀W₀'s levels is off by 9.7%.", "The rates, and the cross sections away from the peak, aren't checked.", "On 16 measured polarisabilities (of hydrides, halides, three metallocenes and OsO4), ωB97M-V is off by a mean of 0.31 Å³ (3.6%), which passes the limit of 6% that was set beforehand, as do its trends. It had no case like this one, so this counts as unchecked."], "vertical_ionisation_energy_eV": {"ωB97M-V": 9.24, "PBE0-D3(BJ)": 8.61, "r²SCAN-D4": 8.11, "B2GP-PLYP-D3(BJ)": 9.01}, "Hartree–Fock_orbitals_[binding_eV,kinetic_eV,electrons]": [[11.1, 54.0, 6, "moved to the ionisation energy"], [11.6, 48.2, 6], [11.9, 44.5, 4], [13.4, 37.0, 12], [13.7, 36.2, 4], [13.8, 28.6, 8], [14.2, 39.0, 6], [14.4, 37.7, 2], [14.9, 29.4, 12], [15.1, 29.0, 4], [16.6, 31.0, 16], [17.2, 35.2, 8], [20.3, 44.5, 6], [20.7, 43.6, 2], [25.3, 34.8, 16], [28.4, 42.6, 8], [35.3, 67.7, 8], [45.0, 43.3, 6], [81.2, 33.1, 2], [305.5, 435.9, 32], [558.3, 794.4, 8]], "BEB_cross_section_Å²": {"10 eV": 0.253, "12 eV": 1.05, "15 eV": 4.33, "20 eV": 15.1, "30 eV": 32.0, "50 eV": 47.0, "70 eV": 51.0, "100 eV": 50.5, "200 eV": 40.9, "500 eV": 24.4, "1000 eV": 14.9}, "its_peak": {"eV": 80, "Å²": 51.3}, "BEB_rate_coefficient_for_Maxwellian_electrons_m³_per_s": {"kT = 2 eV": {"value": 7.8e-16, "with_the_methods'_highest_and_lowest_ionisation_energies": [7.8e-16, 1.2e-15]}, "kT = 3 eV": {"value": 7.2e-15, "with_the_methods'_highest_and_lowest_ionisation_energies": [7.2e-15, 9.1e-15]}, "kT = 5 eV": {"value": 5.3e-14, "with_the_methods'_highest_and_lowest_ionisation_energies": [5.3e-14, 6e-14]}, "kT = 10 eV": {"value": 3.1e-13, "with_the_methods'_highest_and_lowest_ionisation_energies": [3.1e-13, 3.3e-13]}}, "in_ωB97M-V": {"dipole_moment_D": 1.27, "mean_polarisability_Å³": 38.0}, "atoms_in_ωB97X-D3(BJ)_Å": "Hf 0.000 0.000 0.000; C 1.262 -3.836 0.367; C 2.038 -2.634 -0.180; C 2.480 -2.886 -1.624; C 3.245 -2.320 0.708; O 1.181 -1.514 -0.171; H 0.923 -3.633 1.394; H 0.375 -4.030 -0.257; H 1.888 -4.743 0.377; H 3.017 -2.007 -2.015; H 1.601 -3.065 -2.263; H 3.147 -3.760 -1.690; H 2.913 -2.111 1.738; H 3.774 -1.432 0.329; H 3.951 -3.165 0.734; C -3.723 -1.128 1.855; C -2.268 -0.808 2.207; C -1.588 -2.024 2.846; C -2.190 0.404 3.140; O -1.586 -0.494 1.010; H -4.191 -0.261 1.363; H -3.766 -1.982 1.162; H -4.305 -1.377 2.757; H -2.091 -2.321 3.780; H -0.536 -1.791 3.079; H -1.606 -2.877 2.150; H -1.138 0.650 3.357; H -2.709 0.211 4.092; H -2.654 1.280 2.660; C 3.259 1.718 1.445; C 1.851 2.317 1.508; C 1.777 3.615 0.699; C 1.431 2.560 2.961; O 0.950 1.391 0.939; H 3.291 0.765 1.996; H 4.004 2.402 1.881; H 3.539 1.519 0.398; H 0.753 4.019 0.723; H 2.048 3.424 -0.351; H 2.463 4.376 1.105; H 2.099 3.285 3.452; H 1.464 1.616 3.528; H 0.402 2.950 2.997; C 0.273 -0.152 -3.880; C -0.319 1.027 -3.100; C -1.672 1.439 -3.687; C 0.652 2.212 -3.096; O -0.527 0.617 -1.764; H 1.228 -0.464 -3.429; H 0.454 0.116 -4.933; H -0.417 -1.009 -3.850; H -2.373 0.592 -3.651; H -1.568 1.766 -4.734; H -2.101 2.267 -3.102; H 1.618 1.910 -2.658; H 0.836 2.584 -4.117; H 0.242 3.035 -2.491", "run_times": ["ωB97X-D3(BJ) relaxations of a neutral species, with its vibrations, and its single points in four functionals and with spin–orbit coupling, and its ions at that structure, its Hartree–Fock orbitals and its dipole in small fields, in PySCF (57 atoms): 9,656 s on 60 vCPUs (Intel Xeon).", "ωB97X-D3(BJ) single points of a neutral and its cation, with the neutral's Hartree–Fock orbitals, in PySCF (57 atoms): 177 s on 60 vCPUs (AMD EPYC)."]}